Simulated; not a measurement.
{"formula": "Al2O3", "crystal": "Al2O3", "space_group": "R-3c", "property": "the lattice thermal conductivity of a pure crystal", "method": {"programs": "VASP 6.6.1 for the forces, phono3py 4.13 for three-phonon scattering and the Boltzmann equation, FourPhonon 1.3 for four-phonon scattering, and our own scripts for the sum over the three lowest branches, isotope scattering (by Tamura's formula), relaxations and force constants", "steps": ["The pure crystal was relaxed in each method, at 0 K and with no thermal expansion. HSE06's was relaxed in r²SCAN with the hybrid's change in the forces and stress added, as found in a supercell of 80 atoms.", "Its harmonic force constants come from moving each atom by ±0.02 Å, in r²SCAN in a supercell of 160 atoms. HSE06's and PBEsol's are those, plus the method's own difference from r²SCAN in 80 atoms. Each supercell has one k-point, away from Γ, and a cutoff of 420 eV. The dipoles' long-range part has VASP's Born charges in PBEsol, and the electronic permittivity in r²SCAN from our DFT code. It's multiplied by 1.01 in HSE06 and 0.92 in PBEsol, as fitted to their distant force constants.", "Its third- and fourth-order constants were fitted to the forces in small, randomly shaken supercells, in r²SCAN and in PBEsol. HSE06 has no fit of its own. It takes r²SCAN's, with the third order multiplied by 0.99, the ratio of the two methods' cubic forces in one shaken supercell.", "The conductivity is the lattice's alone, with three-phonon, four-phonon and natural isotope scattering, and is a mean over directions unless one is named. Relaxation times were summed over a mesh of 2,535 wavevectors, except in the three lowest branches, which our own script summed over 6,000 distinct ones that crowd towards Γ. There the three- and four-phonon rates are interpolated, with the three-phonon ones near Γ calculated on meshes two and four times as fine. For longer waves than were calculated, both are taken to fall as the square of the frequency. What the full solution of the Boltzmann equation adds to the relaxation times' result was taken from a mesh of 441 wavevectors, and the tunnelling between branches was added."], "known_error": "Against measurements on 12 pure diamond, zincblende and wurtzite crystals at 300 K, the conductivity is typically off by 6% in r²SCAN, 7% in HSE06 and 8% in PBEsol, and ten are within 20% in every method. CdTe and ZnTe are 22 to 64% too high, though those samples conduct about a quarter less than handbooks give. No oxide, and no other structure, was among them. "}, "results": {"r²SCAN": {"mean_conductivity_W_per_m_K": {"200 K": 76.0, "300 K": 38.8, "400 K": 26.5, "600 K": 16.7}, "at_300_K_W_per_m_K": {"across c": 38.9, "along c": 38.7, "with no isotope scattering": 38.9, "with boundaries that limit free paths to 20 nm": 13.3, "with boundaries that limit free paths to 100 nm": 22.5, "with boundaries that limit free paths to 1000 nm": 32.2}, "below_which_10_50_and_90_percent_of_the_heat_is_carried_by_relaxation_times_at_300_K": {"frequency_THz": [0.99, 5.1, 13], "free_path_nm": [6.4, 53, 1600]}, "highest_phonon_THz": 27.1, "the_three_speeds_of_sound_averaged_over_directions_km_per_s": [6.28, 6.77, 11.0]}, "HSE06": {"mean_conductivity_W_per_m_K": {"200 K": 71.3, "300 K": 36.7, "400 K": 25.2, "600 K": 15.9}, "at_300_K_W_per_m_K": {"across c": 36.7, "along c": 36.6, "with no isotope scattering": 36.7, "with boundaries that limit free paths to 20 nm": 12.9, "with boundaries that limit free paths to 100 nm": 21.5, "with boundaries that limit free paths to 1000 nm": 30.5}, "below_which_10_50_and_90_percent_of_the_heat_is_carried_by_relaxation_times_at_300_K": {"frequency_THz": [0.97, 5.1, 13], "free_path_nm": [6.0, 51, 1600]}, "highest_phonon_THz": 27.1, "the_three_speeds_of_sound_averaged_over_directions_km_per_s": [6.18, 6.7, 11.0]}, "PBEsol": {"mean_conductivity_W_per_m_K": {"200 K": 69.5, "300 K": 35.9, "400 K": 24.7, "600 K": 15.6}, "at_300_K_W_per_m_K": {"across c": 36.1, "along c": 35.5, "with no isotope scattering": 36.0, "with boundaries that limit free paths to 20 nm": 12.7, "with boundaries that limit free paths to 100 nm": 21.2, "with boundaries that limit free paths to 1000 nm": 29.9}, "below_which_10_50_and_90_percent_of_the_heat_is_carried_by_relaxation_times_at_300_K": {"frequency_THz": [0.96, 5.0, 13], "free_path_nm": [6.1, 49, 1600]}, "highest_phonon_THz": 26.0, "the_three_speeds_of_sound_averaged_over_directions_km_per_s": [6.07, 6.51, 10.7]}}, "agreement": "Beside r²SCAN's mean conductivity at 300 K, HSE06's is 5.6% lower and PBEsol's is 7.5% lower. Both take part of their force constants from r²SCAN, so the three aren't independent.", "structure": {"cell_in_Å": {"r²SCAN": {"a": 4.754, "c": 12.98}, "HSE06": {"a": 4.751, "c": 12.973}, "PBEsol": {"a": 4.773, "c": 13.008}}, "sites_in_r²SCAN": [["Al", "12c", 0.0, 0.0, 0.1482], ["O", "18e", 0.3063, 0.0, 0.25]], "starting_structure": "a measured one from the Crystallography Open Database"}, "notes": ["One of the pure crystal's shear moduli can be found from its long waves in two ways, which elasticity requires to agree. As speeds of sound, they differ by 7% in r²SCAN, probably from errors in the supercell's most distant force constants. "], "run_times": ["r²SCAN relaxation of the host in VASP (10 atoms): 194 s on 16 vCPUs (Intel Xeon).", "r²SCAN single point of the host's supercell in VASP, 10 runs (80 to 160 atoms): 40 to 202 s each on 32 vCPUs (AMD EPYC).", "r²SCAN force constants of the host in VASP, 10 runs (160 atoms): 613 to 884 s each on 32 vCPUs (AMD EPYC, Intel Xeon).", "the choice of shaken supercells: 2 s on 4 vCPUs (AMD EPYC).", "r²SCAN forces in a shaken supercell of the host in VASP, 48 runs (30 to 50 atoms): 65 to 1,043 s each on 16 vCPUs (AMD EPYC, Intel Xeon).", "PBEsol relaxation of the host in VASP (10 atoms): 125 s on 16 vCPUs (AMD EPYC).", "PBEsol Born charges of the host in VASP (10 atoms): 31 s on 32 vCPUs (AMD EPYC).", "the fit of the host's anharmonic force constants, 2 runs: 14 to 17 s each on 16 vCPUs (AMD EPYC).", "three-phonon and isotope scattering in phono3py, 3 runs: 325 to 404 s each on 16 vCPUs (AMD EPYC, Intel Xeon).", "four-phonon scattering in FourPhonon, 12 runs: 26 to 39 s each on 16 vCPUs (AMD EPYC, Intel Xeon).", "three-phonon scattering near Γ, on finer meshes, in phono3py, 36 runs: 145 to 380 s each on 16 vCPUs (AMD EPYC, Intel Xeon).", "the pure crystal's Boltzmann equation in phono3py, 3 runs: 71 to 82 s each on 16 vCPUs (Intel Xeon).", "HSE06 single point of the host's supercell in VASP, 7 runs (80 atoms): 166 to 1,095 s each on 32 vCPUs (AMD EPYC, Intel Xeon).", "r²SCAN relaxation of the host, with the hybrid's change in its forces and stress added, in VASP, 2 runs (10 atoms): 59 to 175 s each on 16 vCPUs (AMD EPYC).", "HSE06 force constants of the host in VASP, 10 runs (80 atoms): 472 to 903 s each on 32 vCPUs (AMD EPYC, Intel Xeon).", "r²SCAN force constants of the host in VASP, 10 runs (80 atoms): 252 to 449 s each on 16 vCPUs (AMD EPYC, Intel Xeon).", "PBEsol single point of the host's supercell in VASP, 3 runs (80 atoms): 26 to 115 s each on 32 vCPUs (AMD EPYC).", "PBEsol force constants of the host in VASP, 10 runs (80 atoms): 129 to 234 s each on 16 vCPUs (AMD EPYC, Intel Xeon).", "PBEsol forces in a shaken supercell of the host in VASP, 48 runs (30 to 50 atoms): 31 to 1,031 s each on 16 vCPUs (AMD EPYC, Intel Xeon)."]}